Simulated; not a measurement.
{"formula": "WO3", "space_group": "P-1", "property": "point defect", "of": {"defect": "Ta on W's site", "site": ["W", "2i", 0.2514, 0.5292, 0.7192]}, "method": {"name": "r²SCAN supercell at one k-point, searched from several starting structures in PBEsol, relaxed in VASP, given its energies by single points in our DFT code, corrected for its size, and set against HSE06's band edges", "program": "VASP 6.6.1 for the supercells' structures, with our DFT code for their energies, our DFT code for the band edges and the permittivity, and pydefect 0.10.1 for the correction", "known_error": "Twenty-four acceptors' levels were 0.26 eV from measured ones on average, and mostly too deep; formation energies were 0.5 eV off for Schottky and Frenkel pairs, nearly all in halides, and a like calculation of neutral oxygen vacancies was 0.8 eV off. All those tests but the oxygen vacancies' had VASP's energies for the supercells, and not our DFT code's. The cells weren't relaxed again in our DFT code, which would usually change the energies only slightly."}, "notes": ["Where Ta has a partly filled d or f shell, its levels are less sure, since r²SCAN misplaces such a shell.", "The remaining notes are on the crystal's structure and ground state.", "The gap in r²SCAN is typically 20 to 30% too narrow, by our tests."], "caution": "Some of these results are doubtful; see the notes after them.", "values": {"host_band_gap_eV": 2.97, "stable_charges": null, "transition_levels": [{"charges": "+2/+1", "above_valence_band_eV": null, "below_conduction_band_eV": null}, {"charges": "+1/-1", "above_valence_band_eV": null, "below_conduction_band_eV": null}], "formation_energy_with_fermi_level_at_valence_band_top_eV": {"+2": null, "+1": null, "0": 1.94, "-1": 2.6}, "formation_energy_with_fermi_level_in_mid_gap_eV": 1.11, "growth_for_these_energies": {"favours_the_defect": "most", "chemical_potentials_from_elements_at_0_K_eV": {"Ta": -8.1, "W": -5.95}, "in_equilibrium_with": ["O₂ gas at 1000 K and 1 bar", "solid Ta₁₂WO₃₃ (structure by analogy)"]}, "unpaired_electrons": {"+2": null, "+1": 0, "-1": 0}}, "structure": {"cell": {"a": 7.361, "b": 7.525, "c": 7.734, "alpha": 89.02, "beta": 89.31, "gamma": 89.33}, "sites": [["W", "2i", 0.2429, 0.022, 0.284], ["W", "2i", 0.2488, 0.5244, 0.2167], ["W", "2i", 0.2514, 0.5292, 0.7192], ["W", "2i", 0.257, 0.0267, 0.7815], ["O", "2i", -0.0001, 0.9667, 0.2828], ["O", "2i", 0.0019, 0.4663, 0.7805], ["O", "2i", 0.2178, 0.5351, 0.4947], ["O", "2i", 0.2154, 0.0342, 1.0052], ["O", "2i", 0.2169, 0.2586, 0.276], ["O", "2i", 0.214, 0.7588, 0.7693], ["O", "2i", 0.2855, 0.7589, 0.2246], ["O", "2i", 0.2835, 0.2585, 0.731], ["O", "2i", 0.2823, 0.488, 0.9947], ["O", "2i", 0.2843, 0.9871, 0.5054], ["O", "2i", 0.4979, 0.4655, 0.282], ["O", "2i", 0.4996, 0.0331, 0.2153]], "relaxed_in": "r²SCAN", "starting_structure": "a measured one from the Crystallography Open Database"}, "ground_state": {"method": "r²SCAN", "program": "our DFT code", "energy_above_hull_meV_per_atom": 0, "magnetic_order": "none"}, "notes_on_the_results": {"notes": ["Charges from +3 to −1 were calculated, in a supercell of 64 atoms whose images lie 10.5 Å apart. There, at one mean-value k-point, away from Γ, VASP relaxed 15 defect structures with PBEsol, and then, with r²SCAN, the best at each charge that the defect held. A relaxation stops, often at its first step in the second functional, once it is predicted to gain under 4 meV more in the first or 8 meV in the second, and that gain is counted. One that runs out of steps may have up to 50 meV left. The size correction (after Kumagai and Oba) uses a static permittivity of 11 to 79 by axis. Of three sites it is on the one that is lowest at a charge of −1, by 0.00 and 0.03 eV in PBEsol. Its other charges were started only there, and on another site its levels may differ. Of the four sites that W has, only three were calculated.", "Aligned by the mean electrostatic potential, HSE06's valence-band top lies 0.68 eV below r²SCAN's, and its conduction-band bottom 0.29 eV above r²SCAN's, whose gap is 2.00 eV with the supercell's settings. These values leave out spin–orbit coupling, which narrows the ground state's gap by 0.05 eV. Unless it is said below, a deep level stays put while those edges move, so its depth changes by that edge's shift.", "The formation energies and levels are from single points in our DFT code with r²SCAN, at the same k-point, on the structures that VASP relaxed: the perfect cell's and the defect's at charges of +3, +2, +1, 0 and −1, and also as the trapped hole distorts it. The elements' energies are our DFT code's too, as the chemical potentials are. The structures, the spins, the orbitals that decide which states count and the relaxation that follows a capture are VASP's. So are r²SCAN's own gap and band edges above.", "It isn't clear whether one of its orbitals shifts with a band edge from r²SCAN to HSE06, which leaves its level (+3/+2) unsettled.", "At a charge of −1, it has 6 O at 1.83 to 2.20 Å, where W had 6 O at 1.76 to 2.16 Å. At a charge of +2, with one unpaired electron and 87% of the atoms' spin on two O, it has 6 O at 1.85 to 2.17 Å, where W had 5 O at 1.76 to 2.05 Å, and lies 0.6 Å off the site, and one O atom has moved 1.4 Å off its site. At a charge of +3, it has 6 O at 1.84 to 2.17 Å, where W had 5 O at 1.76 to 2.05 Å, and lies 0.6 Å off the site, and one O atom has moved 1.5 Å off its site.", "The following capture's numbers are only for information, and aren't settled, since its level may in truth be shallow. At a charge of 0 the defect can capture an electron from the conduction-band bottom, which frees 2.31 eV. The atoms then move, by 1.0 amu^½ Å in mass-weighted distance, and give 0.35 eV to phonons, so the emission peaks at 1.96 eV. Of that relaxation, 0.27 eV is the correction for the cell's size, mostly for the ions' polarisation beyond it. The motion and its forces are only those within the cell. They relax too little within the cell for the phonons' energy to be told from noise, but by a classical estimate the band is 0.32 eV wide at half its height at 300 K. As it came, that energy is 70 meV, for a Huang–Rhys factor of 4.9, which is only for information. The two states' parabolas cross 2.8 eV up, which is the classical barrier to capture without light. Any error in HSE06's gap passes into these energies. This capture is at the level (0/−1), 0.66 eV above the valence-band top and 2.31 eV below the conduction-band bottom. That isn't among the levels above, since the state at a charge of 0 misses being stable by 0.36 eV where it comes nearest. In that state, with one unpaired electron and 32% of the atoms' spin on three O, it has 6 O at 1.85 to 2.17 Å, where W had 6 O at 1.76 to 2.16 Å.", "The energy at a charge of +3 turns on whether one of its orbitals shifts with a band edge from r²SCAN to HSE06, so neither that nor its levels are settled. The closed shell at a charge of +1 came out unstable beside a stable open one, from whose structure it wasn't started. So a lower form or spin of it may have been missed, and its energy and levels aren't settled. Whether a charge more positive than +2 is stable isn't known, since that turns on an energy that this method can't give.", "O₂ is taken as no richer than at 1000 K and 1 bar, and all else is at 0 K. With the Fermi level near enough to the valence-band top, or less than 0.37 eV below the conduction-band bottom, its energy is below zero, so it would form until it had pushed the Fermi level back.", "Its structure at a charge of +1 isn't described here, and may differ by bonds that are broken or made. This Ta has no valence electron left to give once the defect's charge is −1, so at +3 the further holes are on the host's atoms, some of which may have formed a new bond. Only the nearest neighbours are listed, so longer bonds may be left out. In such a compound of W, HSE06's gap may be too wide as well as too narrow, and the levels' depths err with it. The edges' error also passes into the formation energies of charged states, and of those with a shallow or localised carrier.", "With two or more holes, this defect may have a lower structure than the search found, since two O atoms can then bond, and not every pair was tried. So the values that this is likeliest to change aren't given, and the others are for the structures that were found."]}, "run_times": {"this_property": ["Our DFT code, r²SCAN single point, 8 runs: from 17 s (32 atoms, 3×3×3 k-mesh) to 47 s (64 atoms, 1 k-point, spin-polarised) on 4 vCPUs (Intel Xeon), summing to 4.2 min.", "Our DFT code, HSE06 single point (32 atoms, 3×3×3 k-mesh): 2.1 min on 32 vCPUs (AMD EPYC).", "Our DFT code, r²SCAN single point with band energies (32 atoms, 48 k-points, bands at 4 k-points): 31 s on 16 vCPUs (Intel Xeon).", "Our DFT code, r²SCAN single point with band energies (32 atoms, 48 k-points, bands at 12 k-points): 3.9 min on 4 vCPUs (Intel Xeon).", "Our DFT code, r²SCAN DFPT Γ-point phonons, permittivity and Born charges with their ground state (32 atoms, 36 k-points, further k-points of its own for the field's response): 4.0 min on 16 vCPUs (AMD EPYC).", "pydefect, finite-size charge corrections, 28 runs: 2 to 4 s each on 4 vCPUs, summing to 71 s.", "Its runs, timed or not, include those on the perfect crystal, and any on an element, but not those behind its hull of competing phases."]}}